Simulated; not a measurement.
{"formula": "RbKSiSeS2", "space_group": "C2/m", "property": "spin–orbit splittings at the band edges", "method": {"name": "r²SCAN with spin–orbit coupling", "program": "dft", "known_error": "In our tests on 11 semiconductors with no atom heavier than tellurium, r²SCAN's split-off energies were typically 5% under the measured ones (in Carrier and Wei, arXiv:cond-mat/0403409), while its gaps are usually too narrow, and its spin splittings have had only one test against measurement (Sakano et al., arXiv:1205.3005)."}, "notes": ["The bands, and so the gap, were made self-consistent with spin–orbit coupling, with no atom moved.", "The crystal has an inversion, which with time reversal keeps every level twofold, so no band's spins are split.", "Coordinates of k are in the reciprocal axes of the conventional cell.", "The remaining notes are on the crystal's structure and ground state.", "The gap in r²SCAN+rVV10 is typically 20 to 30% too narrow, by our tests."], "structure": {"cell": {"a": 13.398, "b": 6.809, "c": 9.599, "beta": 127}, "sites": [["Rb", "4i", 0.1908, 0, 0.8057], ["K", "4i", 0.414, 0, 0.6418], ["Si", "4i", 0.117, 0, 0.1823], ["Se", "4i", 0.3032, 0, 0.2359], ["S", "4g", 0, 0.2383, 0], ["S", "4i", 0.117, 0, 0.3976]], "relaxed_in": "r²SCAN+rVV10", "starting_structure": "a calculated one from the Open Quantum Materials Database"}, "values": {"r²SCAN_gap_without_the_coupling_eV": 2.9, "r²SCAN_gap_with_the_coupling_eV": 2.9, "valence_top_at": "Γ", "conduction_bottom_at": "zone-boundary point k = (1, 0, −0.5)", "valence_spin_splitting_meV": 0, "valence_spin_splitting_coefficient_α_eV_Å": 0, "conduction_spin_splitting_meV": 0, "conduction_spin_splitting_coefficient_α_eV_Å": 0}, "ground_state": {"method": "r²SCAN+rVV10", "program": "dft", "energy_above_hull_meV_per_atom": 3, "magnetic_order": "none"}, "notes_on_the_results": {"notes": ["Without the coupling, neither edge is a threefold level that lies clear of the other bands, so no split-off energy is given."]}, "run_times": {"this_property": ["r²SCAN single point, 2 runs (12 atoms): 11 s (36 k-points) and 14 s (120 k-points) on 4 vCPUs (Intel Xeon).", "r²SCAN single point with band energies (12 atoms, 36 k-points, bands at 62 k-points): 9 s on 16 vCPUs (Intel Xeon).", "r²SCAN single point with band energies (12 atoms, 36 k-points, bands at 10 k-points): 9 s on 4 vCPUs (Intel Xeon).", "r²SCAN+SOC single point with band energies (12 atoms, 36 k-points, with a search for the band edges over many further k-points): 19 s on 16 vCPUs (Intel Xeon).", "Together these used 9.7 vCPU-minutes."]}}